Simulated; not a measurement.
{"formula": "Na3Cr(PO4)2", "space_group": "C2/m", "property": "Bader charges", "method": {"name": "r²SCAN+U (U = 1 eV on Cr), with Bader's analysis of the density", "program": "our DFT code", "known_error": "In our tests on over 100 crystals, our DFT code's and VASP's mean charges of an element differed by 0.01 e in the median, and by about 0.3 e at most, in perchlorates, where our DFT code's match a calculation with all the electrons."}, "notes": ["Sites are numbered by element in the order of the structure's list, and are given only where an element's atoms differ by 0.05 e or more.", "A Bader charge is not an oxidation state: in a salt it's usually smaller, and in an alloy it also counts how the atoms share the space.", "Our own script averages the atoms' charges, and gives any maximum of the density on a bond between two like atoms of a non-metal or metalloid to those atoms.", "The remaining notes are on the crystal's structure and ground state.", "In our tests on oxides, the gap in r²SCAN with a U missed measured ones by 0.5 eV on average, and was about as often too wide as too narrow.", "r²SCAN+U can choose the wrong magnetic order, or give one to a crystal that really has none."], "structure": {"cell": {"a": 8.423, "b": 5.304, "c": 6.969, "beta": 90.79}, "sites": [["Na", "2a", 0, 0, 0], ["Na", "4i", 0.3064, 0, 0.7751], ["Cr", "2c", 0, 0, 0.5], ["P", "4i", 0.3467, 0, 0.2841], ["O", "4i", 0.2301, 0, 0.451], ["O", "4i", 0.2607, 0, 0.093], ["O", "8j", 0.0436, 0.2624, 0.7032]], "relaxed_in": "r²SCAN+U (U = 1 eV on Cr)", "starting_structure": "a calculated one, made by putting other elements into a structure from the Materials Project or the Crystallography Open Database and relaxing it with the learned potential PET-OMat"}, "values": {"mean_charges_e": {"Na": 0.89, "Cr": 1.98, "P": 3.86, "O": -1.55}, "charges_of_unlike_sites_e": {"O1": -1.53, "O2": -1.6, "O3": -1.54}, "mean_basin_volumes_Å3": {"Na": 8.2, "Cr": 7.8, "P": 2.8, "O": 14.7}}, "ground_state": {"method": "r²SCAN+U", "program": "our DFT code", "energy_above_hull_meV_per_atom": 0, "magnetic_order": "antiferromagnetic"}, "run_times": {"this_property": ["Our DFT code, r²SCAN+U single point with Bader charges (28 atoms, 144 k-points, spin-polarised): 71 s on 16 vCPUs (Intel Xeon)."]}}